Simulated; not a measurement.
{"material": "amorphous InGaZnO₄", "defect": "P in place of Ga", "method": "These results are calculated by density functional theory, in the hybrid HSE06 unless a key names another functional. The film is modelled by 6 periodic cells, with no surface, which were chosen from 8 for a low energy and a wide gap. First the learned potential PET-MAD-S 1.6 quenched them from the melt at about 60 K/ps, with springs to keep hot anions from pairing. r²SCAN then aged each by keeping whichever of over 100 local disturbances lowered it, and r²SCAN+rVV10 relaxed it to zero stress. Plain r²SCAN then relaxed its atoms once more. Each site is a random Ga atom of a cell. The film only relaxes about the defect, and isn't melted or annealed with it, so an impurity that was there during growth may be bonded otherwise. Our plane-wave PAW DFT code relaxed each charge at fixed volume and spin, first in r²SCAN (500 eV) from distorted starts and from the neighbouring charges' structures, and then in HSE06 (450 eV) from the best of those, at the k-point (¼, ¼, ¼), with Γ too for the band edges. Spin–orbit coupling and zero-point motion are left out. Charged cells have Kumagai and Oba's correction, and vertical levels that of Gake et al., both in our own code, with the film's dielectric constants from perturbation theory in r²SCAN, at Γ in one to three of its cells.", "known_error": "In our tests, mostly on vacancies, H and main-group guests in oxides and nitrides, a site's thermodynamic level in HSE06 moved by 0.05 eV in VASP at the same structures (root mean square), by 0.2 in a cell four times as large, and by 0.2 with 60% more starts, which moved a mean of six sites by 0.1. Most hardly moved, and a few by 1 eV or more. Those starts moved HSE06's vertical levels by 0.4 eV, and formation energies in both HSE06 and r²SCAN by 0.2, apart from two sites in Si₃N₄. Where we compared them, HSE06's gaps of such cells lay from about 1.5 eV under measured ones (SiO₂ and AlN) to about 1 over (Nb₂O₅), so whether a level near an edge is in a real film's gap isn't settled.", "check_against_measurements": "In HSE06, eleven vertical levels in amorphous oxides were 0.9 eV from measured absorption, photoemission and detrapping energies (root mean square), which misses our bar of 0.6, though an absorption also has the attraction that these leave out. The error in a change was 1.2 eV, against 2.1 for predicting none. HSE06's thermodynamic levels in two silicate glasses failed against redox potentials in melts: under 80% of pairs were in order, and changes were worse than predicting none. A melt compensates each charge and these cells don't, and the errors follow the defect's charge, by about 1 eV for each unit.", "definitions": "A level is the Fermi level at which two relaxed charges are equal in energy, whatever barrier lies between them. A vertical level keeps the atoms of its first charge, and has no attraction between electron and hole. Each method's edges are its own highest filled and lowest empty levels of the same cell with nothing added. They can be tail states, and they and the film's own traps can lie on the miscoordinated atoms that a fast quench leaves. U is the level at which a charge gains an electron less that at which it loses one. It is given only at sites where every carrier is on or beside the defect, and the spin on the P changes in both steps with no bond between anions made or broken, so its mean needn't be the difference of the mean levels. A carrier counts as spread if under about half of it lies in a sphere of 15 atoms' volume. So small a cell can't hold a shallow, hydrogen-like state. A state with no unpaired electron is spin-restricted. Each method has its own state of each charge, which is the lowest that it found, except that one with a spread carrier has to be 0.7 eV lower to count, and one with a carrier trapped elsewhere 0.5 eV. Charges that weren't tried can be lower, as the film itself can trap further carriers. A bond is any contact within 0.45 Å of the covalent radii's sum that no third atom bridges at over 80°. Formation energies have the Fermi level at the method's own valence edge, and exchange atoms with black P and α-Ga. They leave out what the glass itself gained, where undoing the defect shows a gain. If the P held all the change, its formal valence would be the charge plus 3. An atom's spin or share is that in its Voronoi cell.", "charges_tried": ["+2", "+1", "0", "−1"], "site": "6 of 6", "place_angstrom": [7.01, 8.14, 6.9], "bonds_of_the_Ga_that_was_there_in_r2scan": "O at 1.80, O at 1.87, O at 1.88, O at 1.97, O at 2.15 Å", "the_host_cells_atoms_by_number_of_bonds_in_r2scan": {"Ga": {"4": 10, "5": 4, "6": 1}, "In": {"5": 8, "6": 7}, "O": {"3": 29, "4": 31}, "Zn": {"3": 1, "4": 10, "5": 4}}, "structure_before_relaxing_made_from_the_r2scan_host": {"lattice_angstrom": [[10.852, 0.009, 0.116], [0.005, 11.096, 0.023], [0.115, 0.02, 10.898]], "positions_angstrom": {"Ga1": [1.98, 8.16, 0.97], "Ga2": [5.51, 4.21, 3.62], "Ga3": [10.78, 1.68, 2.45], "Ga4": [3.16, 4.22, 8.77], "Ga5": [2.85, 0.72, 4.8], "Ga6": [9.15, 3.21, 10.74], "Ga7": [-0.01, 5.17, 2.72], "Ga8": [3.76, 7.09, 9.47], "Ga9": [5.55, 5.18, 7.57], "Ga10": [4.86, 7.73, 2.02], "Ga11": [4.9, 6.99, 5.09], "Ga12": [1.64, 10.48, 9.37], "Ga13": [3.97, 1.52, 7.95], "Ga14": [0.06, 2.41, 5.04], "In15": [0.74, 5.44, 10.12], "In16": [9.33, 0.13, 10.84], "In17": [3.83, 9.48, 6.91], "In18": [6.89, 8.58, 10.39], "In19": [1.81, 6.89, 6.87], "In20": [9.7, 8.4, 8.48], "In21": [9.42, 7.43, 0.89], "In22": [0.25, 2.29, 8.01], "In23": [10.63, 9.72, 3.07], "In24": [7.03, 9.74, 2.78], "In25": [8.84, 0.07, 5.67], "In26": [7.78, 1.88, 2.81], "In27": [2.65, 11.22, 1.82], "In28": [6.36, 1.34, 10.68], "In29": [6.59, 5.05, 0.94], "O30": [7.24, 0.03, 4.24], "O31": [2.4, 2.44, 8.46], "O32": [6.36, 2.83, 1.26], "O33": [9.89, 6.07, 4.13], "O34": [5.69, 9.21, 1.35], "O35": [6.45, 10.56, 9.72], "O36": [4.61, 5.48, 9.2], "O37": [4.25, 0.77, 0.54], "O38": [7.52, 0.29, 1.38], "O39": [4.84, 8.38, 10.06], "O40": [3.23, 7.75, 5.34], "O41": [2.32, 6.85, 10.66], "O42": [8.4, 1.73, 9.76], "O43": [2.53, 4.11, 10.57], "O44": [-0.14, 0.96, 6.41], "O45": [4.26, 1.05, 6.19], "O46": [8.71, 8.5, 2.8], "O47": [10.74, 3.49, 9.83], "O48": [7.59, 7.55, 8.59], "O49": [2.96, 8.03, 8.11], "O50": [9.97, 6.67, 9.68], "O51": [7.92, 4.44, 10.33], "O52": [2.38, 10.36, 5.8], "O53": [7.41, 1.24, 6.77], "O54": [4.79, 6.08, 1.21], "O55": [9.07, 9.21, 10.45], "O56": [1.63, 5.49, 5.31], "O57": [1.62, 2.02, 1.53], "O58": [10.26, 9.62, 5.09], "O59": [10.41, 0.04, 1.59], "O60": [4.02, 0.57, 3.37], "O61": [1.85, 5.41, 2.53], "O62": [0.33, 8.14, 1.71], "O63": [2.05, 2.44, 4.96], "O64": [2.31, 9.88, 11.06], "O65": [9.35, 2.55, 1.52], "O66": [4.03, 3.65, 2.54], "O67": [5.84, 9.59, 6.77], "O68": [3.09, 8.12, 2.42], "O69": [3.36, 10.88, 8.65], "O70": [6.24, 2.58, 4.07], "O71": [5.53, 6.85, 6.8], "O72": [7.85, 7.39, 5.49], "O73": [10.42, 3.55, 6.54], "O74": [10.58, 7.14, 6.85], "O75": [5.79, 7.75, 3.66], "O76": [4.19, 3.95, 7.16], "O77": [1.3, 11.23, 3.43], "O78": [8.48, 9.68, 7.24], "O79": [10.24, 5.44, 1.14], "O80": [9.61, 1.44, 4.08], "O81": [7.25, 4.56, 7.67], "O82": [7.41, 6.98, 0.69], "O83": [0.5, 0.83, 9.68], "O84": [4.46, 5.23, 4.71], "O85": [0.61, 9.52, 8.22], "O86": [7.01, 5.08, 3.0], "O87": [1.76, 5.32, 8.25], "O88": [5.48, 2.07, 8.86], "O89": [0.21, 3.41, 3.37], "Zn90": [6.93, 10.81, 7.91], "Zn91": [4.45, 10.25, 10.31], "Zn92": [3.23, 5.01, 1.14], "Zn93": [7.74, 6.73, 3.68], "Zn94": [10.51, 5.32, 5.87], "Zn95": [1.59, 2.38, 10.54], "Zn96": [7.19, 2.69, 8.01], "Zn97": [9.67, 7.8, 5.23], "Zn98": [2.2, 3.36, 3.05], "Zn99": [2.99, 4.13, 5.66], "Zn100": [5.96, 1.13, 5.34], "Zn101": [0.63, 10.22, 6.4], "Zn102": [4.82, 1.91, 2.2], "Zn103": [8.26, 5.74, 8.96], "Zn104": [2.43, 6.71, 3.83], "P105": [7.01, 8.14, 6.9]}}, "gap_in_hse06_ev": 2.77, "gap_in_r2scan_ev": 1.54, "levels": [{"charges": "+2/+1", "above_valence_edge_in_hse06_ev": null, "below_conduction_edge_in_hse06_ev": null, "notes_on_hse06": ["Here there is no value, as a carrier is spread over the cell at charge +1."]}, {"charges": "+1/0", "above_valence_edge_in_hse06_ev": null, "below_conduction_edge_in_hse06_ev": null, "notes_on_hse06": ["Here there is no value, as a carrier is spread over the cell at charge +1."]}, {"charges": "0/−1", "above_valence_edge_in_hse06_ev": null, "below_conduction_edge_in_hse06_ev": null, "notes_on_hse06": ["Here there is no value, as a carrier is spread over the cell at charge −1."]}, {"charges": "+2/0", "above_valence_edge_in_hse06_ev": 3.19, "below_conduction_edge_in_hse06_ev": -0.42, "above_valence_edge_in_r2scan_ev": 2.18, "notes_on_hse06": ["Here it lies above the conduction edge, so charge 0 is at best metastable.", "Here a carrier lies mainly on the film's atoms beyond the defect's first neighbours at charge 0, in a trap that the film has anyway or that the defect made."]}], "states_in_hse06": [{"charge": "+2", "unpaired_electrons": 0, "lowest_of_the_charges_tried_at_fermi_levels": "throughout the gap", "formation_energy_in_r2scan_ev": -4.12, "correction_included_in_hse06_ev": 0.46, "bonds_of_the_added_P": "O at 1.51, O at 1.55, O at 1.55, O at 1.56 Å", "unpaired_electrons_tried_in_either_method": [0], "starts": {"HSE06": 1, "r²SCAN": 6}, "largest_force_ev_per_angstrom": 0.013, "relaxed_positions_of_atoms_that_moved_over_0.15_angstrom": {"Ga2": [5.62, 4.18, 3.8], "Ga5": [2.73, 0.56, 4.69], "Ga9": [5.44, 4.98, 7.25], "In17": [3.94, 9.79, 7.04], "O36": [4.52, 5.51, 8.84], "O40": [3.22, 7.6, 5.14], "O41": [2.24, 6.97, 10.45], "O45": [4.39, 0.75, 6.38], "O48": [7.47, 7.64, 8.31], "O49": [3.24, 8.03, 7.84], "O50": [9.85, 6.64, 9.54], "O66": [4.05, 3.78, 2.8], "O67": [6.1, 9.33, 6.95], "O68": [3.1, 8.05, 2.29], "O71": [5.66, 6.95, 6.74], "O72": [7.76, 7.77, 5.76], "O75": [5.83, 7.6, 3.61], "O76": [4.09, 3.6, 7.19], "O77": [1.4, 11.09, 3.38], "O78": [8.87, 9.95, 7.44], "O82": [7.42, 6.92, 0.51], "O84": [4.93, 5.09, 5.26], "O85": [0.8, 9.41, 8.24], "Zn90": [7.26, 10.83, 8.06], "Zn93": [7.79, 6.74, 3.51], "Zn99": [2.85, 3.96, 5.75], "Zn104": [2.35, 6.72, 3.69], "P105": [6.83, 7.97, 6.94]}}, {"charge": "+1", "unpaired_electrons": 1, "carriers": "some spread over the cell", "bonds_of_the_added_P": "O at 1.51, O at 1.55, O at 1.55, O at 1.56 Å", "atoms_with_most_spin": [{"atom": "In22", "spin": 0.03, "from_the_added_atom_angstrom": 7.0, "bonds": "O at 2.10, O at 2.13, O at 2.13, O at 2.20, O at 2.22 Å"}], "unpaired_electrons_tried_in_either_method": [1], "starts": {"HSE06": 2, "r²SCAN": 14}, "largest_force_ev_per_angstrom": 0.017, "relaxed_positions_of_atoms_that_moved_over_0.15_angstrom": {"Ga2": [5.62, 4.19, 3.79], "Ga5": [2.74, 0.57, 4.7], "Ga9": [5.45, 4.97, 7.24], "In17": [3.94, 9.78, 7.03], "O36": [4.53, 5.51, 8.85], "O40": [3.22, 7.61, 5.14], "O41": [2.25, 6.97, 10.45], "O45": [4.39, 0.76, 6.37], "O48": [7.46, 7.63, 8.31], "O49": [3.25, 8.02, 7.85], "O50": [9.85, 6.64, 9.54], "O66": [4.05, 3.79, 2.79], "O67": [6.1, 9.33, 6.95], "O71": [5.66, 6.95, 6.74], "O72": [7.76, 7.76, 5.77], "O75": [5.83, 7.6, 3.61], "O76": [4.09, 3.6, 7.18], "O77": [1.39, 11.11, 3.39], "O78": [8.87, 9.95, 7.44], "O82": [7.41, 6.93, 0.55], "O84": [4.92, 5.09, 5.25], "O85": [0.81, 9.41, 8.23], "Zn90": [7.27, 10.83, 8.06], "Zn93": [7.79, 6.74, 3.5], "Zn99": [2.86, 3.97, 5.75], "Zn104": [2.33, 6.74, 3.69], "P105": [6.83, 7.97, 6.94]}}, {"charge": "0", "unpaired_electrons": 0, "carriers": "some trapped elsewhere in the film", "formation_energy_in_r2scan_ev": 0.24, "bonds_of_the_added_P": "O at 1.52, O at 1.54, O at 1.55, O at 1.57 Å", "shortest_new_or_shortened_unbridged_contacts_between_the_films_cations": ["In23–Zn104 at 2.70 Å"], "trapped_pairs": [{"what": "a pair of electrons", "mainly_on": [{"atom": "Zn104", "share": 0.2, "from_the_added_atom_angstrom": 5.9, "bonds": "O at 1.97, O at 2.04, O at 2.10, In at 2.70 Å"}, {"atom": "In23", "share": 0.2, "from_the_added_atom_angstrom": 5.9, "bonds": "O at 2.13, O at 2.14, O at 2.25, O at 2.26, Zn at 2.70 Å"}, {"atom": "O62", "share": 0.11, "from_the_added_atom_angstrom": 6.8, "bonds": "Ga at 1.78, In at 2.05, In at 2.26 Å"}]}], "other_minima": [{"uncorrected_energy_over_this_in_hse06_ev": 0.09, "unpaired_electrons": 0, "carriers": "some spread over the cell"}, {"uncorrected_energy_over_this_in_hse06_ev": 0.74, "unpaired_electrons": 2, "carriers": "some away from the defect"}], "unpaired_electrons_tried_in_either_method": [0, 2], "starts": {"HSE06": 3, "r²SCAN": 34}, "largest_force_ev_per_angstrom": 0.028, "relaxed_positions_of_atoms_that_moved_over_0.15_angstrom": {"Ga1": [1.95, 8.27, 0.7], "Ga2": [5.58, 4.16, 3.76], "Ga3": [10.84, 1.56, 2.54], "Ga8": [3.78, 7.13, 9.31], "Ga9": [5.44, 5.01, 7.25], "Ga11": [4.72, 6.88, 4.95], "Ga13": [4.03, 1.67, 7.97], "In16": [9.45, 0.01, 10.96], "In17": [3.92, 9.76, 6.95], "In21": [9.3, 7.39, 0.74], "In23": [11.1, 9.45, 3.12], "In24": [7.26, 9.74, 2.73], "O31": [2.36, 2.43, 8.61], "O33": [9.71, 5.99, 4.21], "O34": [5.93, 9.07, 1.36], "O36": [4.55, 5.52, 8.86], "O40": [3.13, 7.64, 5.12], "O41": [2.34, 6.9, 10.48], "O42": [8.47, 1.57, 9.83], "O45": [4.36, 0.8, 6.31], "O46": [8.59, 8.16, 2.68], "O48": [7.44, 7.68, 8.19], "O49": [3.22, 8.02, 7.81], "O50": [9.87, 6.64, 9.51], "O51": [7.85, 4.2, 10.28], "O55": [8.92, 9.19, 10.34], "O56": [1.6, 5.36, 5.4], "O58": [10.15, 9.7, 5.02], "O59": [10.32, -0.11, 1.85], "O61": [1.78, 5.65, 2.58], "O62": [0.2, 8.38, 1.02], "O64": [2.38, 10.04, 10.97], "O66": [4.04, 3.76, 2.75], "O67": [6.06, 9.33, 6.81], "O68": [3.14, 8.32, 2.11], "O71": [5.65, 6.93, 6.64], "O72": [7.75, 7.77, 5.65], "O75": [5.73, 7.52, 3.6], "O76": [4.1, 3.62, 7.24], "O78": [8.86, 10.01, 7.43], "O82": [7.39, 6.74, 0.06], "O84": [4.85, 5.03, 5.24], "O85": [0.78, 9.43, 8.19], "Zn90": [7.29, 10.88, 8.07], "Zn92": [3.1, 5.22, 1.2], "Zn97": [9.76, 7.82, 5.09], "Zn99": [2.87, 4.04, 5.79], "Zn103": [8.1, 5.74, 9.1], "Zn104": [1.94, 7.42, 3.58], "P105": [6.8, 7.98, 6.81]}}, {"charge": "−1", "unpaired_electrons": 1, "carriers": "some spread over the cell", "bonds_of_the_added_P": "O at 1.51, O at 1.53, O at 1.55, O at 1.58 Å", "shortest_new_or_shortened_unbridged_contacts_between_the_films_cations": ["In23–Zn104 at 2.66 Å"], "atoms_with_most_spin": [{"atom": "In16", "spin": 0.04, "from_the_added_atom_angstrom": 5.9, "bonds": "O at 2.10, O at 2.14, O at 2.21, O at 2.24, O at 2.24 Å"}], "unpaired_electrons_tried_in_either_method": [1], "starts": {"HSE06": 1, "r²SCAN": 32}, "largest_force_ev_per_angstrom": 0.03, "relaxed_positions_of_atoms_that_moved_over_0.15_angstrom": {"Ga1": [2.0, 8.24, 0.77], "Ga3": [10.8, 1.1, 2.54], "Ga4": [3.1, 4.2, 8.91], "Ga5": [3.03, 0.82, 4.91], "Ga7": [0.0, 5.31, 2.81], "Ga8": [3.88, 7.05, 9.58], "Ga9": [5.52, 4.95, 7.62], "Ga10": [4.91, 7.87, 2.01], "Ga11": [4.65, 6.82, 4.99], "Ga12": [1.63, 10.48, 9.21], "In19": [1.72, 6.96, 7.07], "In21": [9.33, 7.37, 0.76], "In23": [11.08, 9.16, 3.21], "In24": [7.67, 9.88, 2.61], "In25": [8.93, 0.2, 5.64], "In27": [2.85, 10.93, 1.89], "In29": [6.46, 5.04, 0.83], "O30": [7.38, 0.11, 4.13], "O31": [2.41, 2.39, 8.61], "O33": [9.67, 5.98, 4.26], "O34": [6.15, 9.09, 1.49], "O35": [6.29, 10.56, 9.56], "O38": [7.48, 0.39, 1.21], "O39": [4.8, 8.4, 10.29], "O43": [2.5, 4.12, 10.72], "O44": [0.0, 1.0, 6.36], "O45": [4.41, 1.01, 6.23], "O46": [8.67, 8.07, 2.71], "O48": [7.42, 7.61, 8.21], "O49": [3.25, 7.89, 8.07], "O51": [7.95, 4.29, 10.39], "O55": [8.94, 9.22, 10.34], "O56": [1.61, 5.61, 5.47], "O57": [1.53, 1.75, 1.55], "O58": [10.08, 9.66, 5.05], "O59": [9.85, -0.44, 2.01], "O61": [1.77, 5.89, 2.59], "O62": [0.25, 8.33, 1.1], "O64": [2.34, 9.95, 10.84], "O65": [9.49, 2.22, 1.42], "O67": [5.97, 9.16, 6.8], "O68": [3.23, 8.71, 2.09], "O69": [3.37, 10.89, 8.48], "O71": [5.64, 6.7, 6.69], "O72": [7.7, 7.64, 5.67], "O75": [5.67, 7.54, 3.7], "O76": [4.06, 3.87, 7.25], "O77": [1.27, 11.01, 3.27], "O78": [8.81, 10.01, 7.42], "O80": [9.71, 1.57, 4.07], "O82": [7.41, 6.79, 0.03], "O83": [0.39, 0.7, 9.66], "O84": [4.56, 5.02, 4.9], "O85": [0.83, 9.33, 8.03], "O86": [6.92, 5.07, 2.87], "O89": [0.35, 3.62, 3.47], "Zn90": [7.19, 10.8, 7.95], "Zn91": [4.34, 10.29, 10.16], "Zn92": [3.09, 5.21, 1.32], "Zn96": [7.35, 2.67, 8.09], "Zn98": [2.13, 3.13, 2.93], "Zn100": [6.07, 1.19, 5.26], "Zn101": [0.63, 10.2, 6.22], "Zn102": [4.74, 1.97, 2.08], "Zn103": [8.21, 5.77, 9.15], "Zn104": [1.77, 7.21, 4.06], "P105": [6.75, 7.82, 6.84]}}]}